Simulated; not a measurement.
{"material": "amorphous BeGeO₃ on GaN", "family": "amorphous insulators on GaN and silicon carbide", "design": {"channel": "GaN", "host": "Be", "guest": "Ge", "share": 0.5, "nitrogen": 0}, "what": "one cell of amorphous BeGeO₃", "formula": "Be25Ge25O75", "method": "Quenched from the melt with the learned potential PET-MAD, which also gave the vibrations, and relaxed with its cell in r²SCAN (our DFT code). The gap with vibrations is from one snapshot, so its difference from the gap at rest is noisy. A gap is at Γ. It passes over one filled level for every 20 anions, and up to as many empty ones that are spread over fewer than ten atoms. The optical permittivity is from r²SCAN in VASP.", "check_against_measurements": {"summary": "Barriers for holes were compared with 18 photoemission values from three groups, mostly of simple oxides on GaN. A change of insulator within one group's values was 0.63 eV off, against 1.03 eV for predicting no change, but among the metal oxides alone it was hardly better than predicting no change. Barriers for electrons failed the same check (1.6 eV off, no better than no change), and oxynitrides, the interface's own dipole and the other properties are unchecked.", "properties": {"barrier for holes": {"bar": "missed, with an error in a change of 0.63 eV, where 0.5 was allowed and predicting no change gives 1.03", "least_change_taken_as_resolved": "0.65 eV"}}, "failed": {"barrier for electrons": "an error in a change of 1.63 eV, against a bar of 0.50 and 1.60 for predicting no change"}}, "known_limit": "Against 12 measured cases on GaN and SiC, ten of this method's conduction edges were within about 0.8 eV, as often high as low. MgO's was about 3 eV too low, and that of an oxide of Al and Ti 1.5 eV too high. So a change in the barrier for electrons between insulators was no better than predicting none.", "caveats": ["By our own rule, a cell is partly crystallised if its cations' strongest Bragg peak is over half a perfect crystal's. Glassy ones have 0.15 to 0.4 of it, and some lie between.", "The hybrid's gaps of these glasses can miss those of real films by about 2 eV either way. Silica's is 9.9 eV against a measured 8.9 (Afanas'ev and Stesmans, 2000), and MgO's barriers on GaN are 2.3 eV for holes and 0.1 for electrons, against a measured 1.2 and 2.8 (Supardan and colleagues, 2019)."], "quench_ps": 15.0, "partly_crystallised": false, "density_g_cm3": 3.302, "optical_permittivity_zz": 2.62, "gap_ev": {"r2scan": 3.747, "hse06": 4.944, "dielectric_dependent_pbe0": 7.086, "dielectric_dependent_pbe0_with_vibrations": 6.788}, "cations": {"Be": {"anions_around": 3.48, "median_bond_angstrom": 1.602}, "Ge": {"anions_around": 4.2, "median_bond_angstrom": 1.759}}, "largest_force_left_ev_angstrom": 0.035, "structure_from_learned_potential": {"lattice_angstrom": [[11.778, 0.0, 0.0], [0.0, 11.778, 0.0], [0.0, 0.0, 11.778]], "sites_fractional": [["Ge", 0.4298, 0.0341, 0.8853], ["O", 0.064, 0.407, 0.1798], ["O", 0.4399, 0.5455, 0.9963], ["O", 0.7192, 0.4917, 0.7437], ["O", 0.4975, 0.1435, 0.1471], ["O", 0.3881, 0.9905, 0.6508], ["O", 0.5077, 0.046, 0.4474], ["Ge", 0.8714, 0.1372, 0.4541], ["O", 0.2852, 0.9534, 0.4256], ["O", 0.6644, 0.3185, 0.1703], ["O", 0.9735, 0.8492, 0.6795], ["O", 0.0446, 0.2144, 0.7525], ["O", 0.6773, 0.6703, 0.5196], ["O", 0.882, 0.3599, 0.8267], ["Be", 0.8793, 0.6983, 0.9815], ["O", 0.1336, 0.6399, 0.7494], ["Ge", 0.2703, 0.6636, 0.6968], ["Be", 0.7627, 0.3902, 0.1406], ["Ge", 0.4831, 0.4141, 0.3534], ["Ge", 0.5563, 0.0072, 0.1221], ["O", 0.6641, 0.2932, 0.9224], ["Ge", 0.8845, 0.3956, 0.4857], ["Ge", 0.3616, 0.467, 0.8974], ["Be", 0.0927, 0.7148, 0.8768], ["Ge", 0.592, 0.2153, 0.2368], ["Ge", 0.7981, 0.0053, 0.968], ["Be", 0.8835, 0.662, 0.6415], ["O", 0.3235, 0.6602, 0.1685], ["O", 0.1404, 0.0329, 0.6948], ["Be", 0.3594, 0.2837, 0.5302], ["Be", 0.5645, 0.775, 0.1541], ["Be", 0.0516, 0.5362, 0.7379], ["O", 0.4664, 0.8025, 0.5386], ["O", 0.4444, 0.9744, 0.0227], ["Ge", 0.2269, 0.7386, 0.0612], ["Ge", 0.3742, 0.0392, 0.5078], ["Be", 0.6611, 0.5797, 0.273], ["O", 0.3141, 0.1708, 0.5054], ["O", 0.0714, 0.2623, 0.9721], ["O", 0.9589, 0.7361, 0.8858], ["Ge", 0.4397, 0.5715, 0.143], ["O", 0.7568, 0.6709, 0.3193], ["Be", 0.0454, 0.1266, 0.6577], ["O", 0.3526, 0.533, 0.7583], ["Ge", 0.0055, 0.298, 0.0979], ["O", 0.7609, 0.5124, 0.1862], ["Be", 0.5474, 0.2691, 0.886], ["O", 0.2822, 0.0135, 0.8718], ["O", 0.6164, 0.7223, 0.82], ["O", 0.1519, 0.8382, 0.8377], ["Ge", 0.6141, 0.8015, 0.5238], ["Be", 0.9651, 0.8151, 0.5406], ["O", 0.0829, 0.4119, 0.7544], ["Be", 0.7976, 0.648, 0.4508], ["Be", 0.1156, 0.8742, 0.1638], ["O", 0.8759, 0.0462, 0.3358], ["O", 0.0266, 0.4204, 0.4388], ["O", 0.1687, 0.8858, 0.0462], ["O", 0.2584, 0.2176, 0.8003], ["Ge", 0.6491, 0.0283, 0.4132], ["O", 0.1488, 0.7497, 0.1977], ["O", 0.2, 0.541, 0.3331], ["Be", 0.2233, 0.0906, 0.7833], ["Ge", 0.8561, 0.6287, 0.2147], ["O", 0.3341, 0.7969, 0.9667], ["O", 0.4799, 0.1608, 0.8308], ["O", 0.8007, 0.7339, 0.7247], ["O", 0.7563, 0.6447, 0.9496], ["Be", 0.8426, 0.4471, 0.7228], ["Be", 0.4572, 0.8393, 0.9643], ["O", 0.0537, 0.8743, 0.4697], ["O", 0.5588, 0.8905, 0.2104], ["O", 0.3805, 0.4039, 0.4638], ["O", 0.9278, 0.5576, 0.7045], ["O", 0.7875, 0.5078, 0.4795], ["Ge", 0.8071, 0.2752, 0.9197], ["O", 0.8963, 0.7087, 0.5212], ["O", 0.209, 0.8044, 0.6132], ["Be", 0.6361, 0.5407, 0.5048], ["O", 0.5252, 0.2727, 0.3563], ["Ge", 0.0652, 0.4808, 0.3089], ["O", 0.3851, 0.3264, 0.6534], ["O", 0.8821, 0.9805, 0.0884], ["Ge", 0.4073, 0.4722, 0.6165], ["O", 0.4484, 0.3528, 0.8612], ["O", 0.0681, 0.9617, 0.2389], ["O", 0.5584, 0.7763, 0.0244], ["Ge", 0.1156, 0.886, 0.705], ["O", 0.8469, 0.1323, 0.9061], ["Ge", 0.953, 0.0413, 0.2083], ["O", 0.2324, 0.4088, 0.9309], ["O", 0.5613, 0.6441, 0.1953], ["Be", 0.2242, 0.6732, 0.2714], ["O", 0.5412, 0.5157, 0.5942], ["O", 0.3801, 0.7482, 0.7432], ["Be", 0.2352, 0.8953, 0.9312], ["O", 0.2479, 0.7217, 0.3991], ["O", 0.9744, 0.5953, 0.2955], ["O", 0.6222, 0.8721, 0.6624], ["O", 0.6637, 0.0886, 0.276], ["O", 0.8917, 0.7163, 0.1069], ["O", 0.4912, 0.9073, 0.8334], ["O", 0.7369, 0.0982, 0.5098], ["O", 0.2907, 0.5755, 0.5687], ["Be", 0.6961, 0.828, 0.7674], ["Be", 0.3849, 0.2634, 0.7778], ["O", 0.7931, 0.8975, 0.8575], ["Ge", 0.1948, 0.8453, 0.4619], ["Be", 0.9744, 0.3222, 0.7278], ["O", 0.8884, 0.3554, 0.6275], ["Be", 0.8961, 0.8117, 0.798], ["O", 0.6818, 0.8836, 0.4224], ["O", 0.8599, 0.3357, 0.0572], ["O", 0.8471, 0.2772, 0.4031], ["Ge", 0.1445, 0.3096, 0.8476], ["O", 0.1553, 0.6484, 0.9723], ["O", 0.5923, 0.5121, 0.3743], ["Ge", 0.7274, 0.6209, 0.8012], ["Ge", 0.4609, 0.861, 0.6849], ["Be", 0.2452, 0.5987, 0.4448], ["O", 0.9763, 0.1199, 0.5519], ["O", 0.4223, 0.4463, 0.2211], ["Be", 0.6398, 0.717, 0.9501], ["O", 0.9912, 0.1843, 0.1871], ["O", 0.66, 0.0285, 0.0155]]}, "structure_after_r2scan": {"lattice_angstrom": [[11.764, -0.131, 0.007], [-0.131, 11.881, 0.006], [0.007, 0.006, 11.661]], "sites_fractional": [["Ge", 0.4316, 0.0335, 0.8821], ["O", 0.0637, 0.4058, 0.1816], ["O", 0.4409, 0.5474, 0.9962], ["O", 0.7186, 0.492, 0.75], ["O", 0.4985, 0.1408, 0.1497], ["O", 0.3931, 0.9878, 0.6463], ["O", 0.5109, 0.0438, 0.4392], ["Ge", 0.8719, 0.1379, 0.4543], ["O", 0.2876, 0.9536, 0.42], ["O", 0.6594, 0.323, 0.1754], ["O", 0.9756, 0.8502, 0.6759], ["O", 0.041, 0.2158, 0.753], ["O", 0.6775, 0.6691, 0.5191], ["O", 0.8818, 0.3609, 0.8302], ["Be", 0.8799, 0.7022, 0.9822], ["O", 0.1351, 0.6384, 0.7483], ["Ge", 0.2734, 0.66, 0.6986], ["Be", 0.7599, 0.3915, 0.1414], ["Ge", 0.4822, 0.4121, 0.3517], ["Ge", 0.5559, 0.0073, 0.1215], ["O", 0.6623, 0.2919, 0.9256], ["Ge", 0.88, 0.395, 0.4868], ["Ge", 0.3623, 0.4658, 0.8987], ["Be", 0.0913, 0.7166, 0.8763], ["Ge", 0.5919, 0.2144, 0.2407], ["Ge", 0.797, 0.006, 0.9657], ["Be", 0.8849, 0.6599, 0.6425], ["O", 0.3226, 0.6596, 0.1687], ["O", 0.1383, 0.035, 0.6974], ["Be", 0.3586, 0.2825, 0.5311], ["Be", 0.5635, 0.7774, 0.1557], ["Be", 0.0518, 0.5348, 0.7381], ["O", 0.4691, 0.7992, 0.5356], ["O", 0.4441, 0.9747, 0.0212], ["Ge", 0.2252, 0.7403, 0.062], ["Ge", 0.3786, 0.0383, 0.5033], ["Be", 0.6602, 0.5811, 0.2719], ["O", 0.3196, 0.1677, 0.5055], ["O", 0.0683, 0.2624, 0.9744], ["O", 0.9585, 0.7387, 0.8837], ["Ge", 0.4379, 0.5728, 0.1444], ["O", 0.7591, 0.6696, 0.3186], ["Be", 0.0447, 0.1274, 0.659], ["O", 0.355, 0.5331, 0.7593], ["Ge", 0.0025, 0.2971, 0.1007], ["O", 0.7597, 0.5143, 0.1822], ["Be", 0.5455, 0.2696, 0.8863], ["O", 0.2837, 0.0123, 0.8697], ["O", 0.6156, 0.7221, 0.8188], ["O", 0.1532, 0.8375, 0.8352], ["Ge", 0.6169, 0.7991, 0.5209], ["Be", 0.9675, 0.8124, 0.5375], ["O", 0.0826, 0.4119, 0.7536], ["Be", 0.7984, 0.6456, 0.4505], ["Be", 0.1156, 0.8759, 0.1639], ["O", 0.8762, 0.043, 0.3385], ["O", 0.0235, 0.4213, 0.4427], ["O", 0.1671, 0.8855, 0.0445], ["O", 0.2552, 0.2174, 0.8056], ["Ge", 0.6536, 0.0259, 0.4113], ["O", 0.152, 0.7542, 0.202], ["O", 0.1982, 0.543, 0.3342], ["Be", 0.2212, 0.0914, 0.7876], ["Ge", 0.8579, 0.6281, 0.2134], ["O", 0.3331, 0.7976, 0.9664], ["O", 0.4775, 0.1629, 0.8295], ["O", 0.802, 0.7327, 0.7238], ["O", 0.7546, 0.651, 0.9523], ["Be", 0.8411, 0.4476, 0.7274], ["Be", 0.4567, 0.8409, 0.9634], ["O", 0.0569, 0.8663, 0.4615], ["O", 0.5588, 0.8925, 0.2118], ["O", 0.3792, 0.4021, 0.4636], ["O", 0.9282, 0.557, 0.7059], ["O", 0.7852, 0.506, 0.4803], ["Ge", 0.8049, 0.2744, 0.9217], ["O", 0.8986, 0.7049, 0.5208], ["O", 0.212, 0.8079, 0.6115], ["Be", 0.6354, 0.5394, 0.5049], ["O", 0.5218, 0.2721, 0.3588], ["Ge", 0.0637, 0.4799, 0.3111], ["O", 0.3794, 0.3271, 0.6554], ["O", 0.8792, 0.9792, 0.0873], ["Ge", 0.4063, 0.471, 0.6158], ["O", 0.4479, 0.3531, 0.8635], ["O", 0.0678, 0.9651, 0.2353], ["O", 0.5574, 0.7797, 0.0245], ["Ge", 0.1188, 0.8873, 0.7021], ["O", 0.8458, 0.1341, 0.9056], ["Ge", 0.9513, 0.0403, 0.2082], ["O", 0.2314, 0.409, 0.9316], ["O", 0.5604, 0.6469, 0.1965], ["Be", 0.2257, 0.6747, 0.2723], ["O", 0.5431, 0.5105, 0.5968], ["O", 0.3814, 0.7486, 0.7425], ["Be", 0.2353, 0.8951, 0.9297], ["O", 0.2554, 0.7215, 0.3998], ["O", 0.9735, 0.5915, 0.2963], ["O", 0.6259, 0.8709, 0.6598], ["O", 0.6699, 0.0931, 0.276], ["O", 0.8995, 0.7176, 0.1081], ["O", 0.4933, 0.9089, 0.8308], ["O", 0.7382, 0.0957, 0.5127], ["O", 0.2924, 0.5746, 0.5684], ["Be", 0.6978, 0.828, 0.7659], ["Be", 0.3815, 0.2639, 0.7801], ["O", 0.7937, 0.8988, 0.8548], ["Ge", 0.1988, 0.8435, 0.459], ["Be", 0.9713, 0.3224, 0.7282], ["O", 0.8829, 0.3554, 0.6299], ["Be", 0.8975, 0.8128, 0.7948], ["O", 0.6858, 0.8828, 0.4196], ["O", 0.8569, 0.3336, 0.0614], ["O", 0.8441, 0.2761, 0.4034], ["Ge", 0.1413, 0.3095, 0.8481], ["O", 0.1499, 0.6506, 0.9742], ["O", 0.5912, 0.5119, 0.3731], ["Ge", 0.726, 0.6225, 0.8031], ["Ge", 0.4636, 0.8605, 0.6814], ["Be", 0.2474, 0.5996, 0.4449], ["O", 0.98, 0.1225, 0.5492], ["O", 0.4199, 0.4465, 0.22], ["Be", 0.6373, 0.7191, 0.9505], ["O", 0.9864, 0.1839, 0.1903], ["O", 0.6592, 0.0299, 0.0129]]}, "run_times": ["r²SCAN and HSE06 on the channel's crystal in our DFT code (4 atoms): 11 s on 16 vCPUs (Intel Xeon).", "melt, quench and vibrations of the glass with PET-MAD, 6 runs (125 atoms): 2,132 to 2,856 s each on 4 vCPUs (AMD EPYC).", "r²SCAN relaxation of the glass in our DFT code, 6 runs (125 atoms): 240 to 621 s each on 16 vCPUs (Intel Xeon).", "levels of the glass in our DFT code, once with HSE06 and twice with dielectric-dependent PBE0, 6 runs (125 atoms): 459 to 2,367 s each on 16 vCPUs (Intel Xeon).", "melt and quench of the insulator on the channel with PET-MAD, 10 runs (312 atoms): 1,367 to 1,935 s each on 16 vCPUs (AMD EPYC).", "r²SCAN relaxation of the stack in our DFT code, 10 runs (402 atoms): 409 to 1,261 s each on 16 vCPUs (Intel Xeon)."]}